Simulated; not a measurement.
{"material": "amorphous SiO₂/largely crystalline HfO₂ with an oxide layer of 50% Dy and 50% Nb", "family": "dipole layers between amorphous silica and largely crystalline hafnia", "design": {"dopant": "Dy", "codopant": "Nb", "share": 50}, "added_cations_1e14_per_cm2": {"Dy": 3.63, "Nb": 3.63}, "method": "Learned potentials made this structure. NEP89 quenched the two films, and PET-MAD relaxed them, and then, with every mass set to 25 u, melted the middle of the stack at 5000 K, held it at 3200 K for 4.5 ps, cooled it to 1400 K in 9 ps and then to 100 K, and relaxed it. r²SCAN in our DFT code at 500 eV (PAW, Γ point, dipole correction) then relaxed it for up to 12 steps, towards 0.12 eV/Å. Atoms tagged 0 stayed where the potentials put them, and those tagged 2 moved as one body. The undoped stacks' and crystalline oxides' values were calculated beforehand in our DFT code, with the same PAW files. A threshold shift is the vacuum step of a blank, which is the same stack with a layer of HfO₂, less this stack's. The learned potential is poor for open 4f shells, so it melted Y in place of Dy, and only the DFT relaxation tells the two apart. There Dy is trivalent, with its 4f electrons held in the core, so their levels are left out of the gap.", "check_against_measurements": "This method missed its check: for six elements, differences between mean shifts were 0.32 V off, where 0.25 was allowed and predicting no change gives 0.44. That supports a large change's direction, and not its size. The other quantities are unchecked. Measured with Dy alone, in other stacks: about −0.25 V from a 1 nm cap, of which an unknown share reached the interface (Van Elshocht et al., Journal of Vacuum Science and Technology B 27, 209, 2009). No measured shift was compared for Nb.", "limits": "There is no silicon channel, gate metal or fixed charge, and the layer was put at the interface by hand. The potentials have no explicit long-range electrostatics. PET-MAD's energies favour large dipoles more than r²SCAN's do, so it probably exaggerates differences between layers. The slab's free faces can set its gap. The melt's height is fixed by an assumed volume for each oxide, which the added thickness mostly repeats.", "note": "This is one small glass. Its step scatters from glass to glass by 0.6 to 1.2 V, depending on the layer, so only the mean of many is a prediction. A state's shares are as our DFT code divides it among the atoms, and another division would give other shares.", "caution": "Some of these results are doubtful; see the notes after them.", "zero_of_the_shifts": "The blank only adds HfO₂ to HfO₂, which should shift nothing, yet its vacuum step lies 0.26 ± 0.05 V from that of the stack with no layer, for an unknown cause. So the zero of these shifts is unsure by about that much, and those from the blank were mostly more negative than the measured ones.", "threshold_shift_of_all_cells_V": {"mean": -0.308, "standard_error": 0.074, "cells": 126, "mean_from_the_stack_with_no_layer": -0.041}, "left_out_of_the_mean_because": "the gap was under 0.2 eV", "r2SCAN": {"vacuum_step_hafnia_less_silica_eV": -3.001, "slab_gap_eV": 0.031, "highest_filled_state_shares": {"Si": 0.04, "O": 0.96, "Hf": 0.0, "Dy": 0.0, "Nb": 0.0}, "lowest_empty_state_shares": {"Si": 0.0, "O": 0.35, "Hf": 0.1, "Dy": 0.01, "Nb": 0.54}, "threshold_shift_V": 1.734, "largest_force_left_eV_per_angstrom": 0.108, "dopants": {"Dy": {"effective_coordination_number": 5.62, "oxygen_bond_angstrom": 2.27, "share_of_its_oxygens_on_Si": 0.23, "share_of_its_oxygens_on_Hf": 0.68}, "Nb": {"effective_coordination_number": 4.3, "oxygen_bond_angstrom": 1.906, "share_of_its_oxygens_on_Si": 0.22, "share_of_its_oxygens_on_Hf": 0.67}}, "Si_O_Si_bridges": 44, "oxygens_on_one_Si": 8, "O_O_bonds": 0}, "structure_from_the_learned_potentials": {"cell_angstrom": [10.5, 10.5, 30.0], "elements": "Si O Si O O O O O O Si O O Si O O O Si O O O Si O O O Si O O O O O Si O Si Si Si Si Si Si O O O O O Si Si O O O Si O O Si O Si Si O O Si O Si O O O O Si O O O O O Si O O O O Hf O O O O Hf O O Hf O Hf Hf O O O O O Hf O Hf O Hf O Hf Hf Hf O Hf O Hf O Hf O Hf O O Hf O O Hf O Hf O O O O O O Hf Hf Hf Hf O O O O Hf O O O O O O O O O Hf O O O O O Dy O Nb O O Dy Nb Dy O O O O O O O Dy O O O Nb Nb", "tags": "110101100111101110000000111110101111000111001001001010011001101110010001122221121222121211112112111212122211222112112211121112211222222211112212111111111111111111111111", "positions_angstrom": [[7.656, 3.842, 13.778], [2.656, 10.444, 19.735], [9.562, 9.841, 6.699], [10.139, 7.399, 11.828], [8.583, 8.67, 6.091], [9.44, 3.974, 10.157], [0.207, 3.496, 12.403], [3.155, 3.699, 8.254], [9.185, 4.072, 5.994], [3.714, 5.612, 11.706], [1.817, 10.419, 10.423], [10.399, 9.893, 12.292], [8.139, 7.679, 9.683], [2.905, 9.26, 7.987], [3.808, 8.778, 10.414], [6.854, 4.368, 10.466], [2.462, 9.117, 9.567], [1.441, 1.63, 7.69], [7.373, 2.01, 6.174], [2.531, 6.176, 7.704], [7.741, 3.559, 6.625], [5.068, 5.57, 7.984], [2.299, 7.861, 5.763], [6.284, 1.317, 8.445], [1.423, 10.346, 12.033], [1.4, 2.978, 10.058], [8.639, 9.03, 10.458], [5.288, 5.644, 12.1], [6.689, 0.117, 11.861], [8.574, 0.166, 7.716], [6.556, 9.446, 12.925], [7.752, 3.458, 8.281], [3.753, 8.469, 12.014], [7.977, 3.404, 9.829], [6.779, 5.548, 11.538], [6.692, 1.71, 11.609], [7.122, 0.737, 7.189], [2.515, 6.272, 6.086], [0.587, 4.054, 7.709], [2.671, 9.504, 12.684], [5.221, 2.162, 11.226], [3.599, 5.595, 10.091], [2.121, 0.061, 5.786], [1.067, 1.28, 6.121], [0.261, 6.912, 10.389], [4.037, 5.784, 5.609], [10.129, 0.573, 5.786], [1.362, 7.945, 9.814], [3.575, 5.255, 8.538], [0.416, 9.106, 7.211], [7.721, 5.142, 12.819], [7.108, 8.424, 6.79], [6.413, 10.031, 14.41], [5.492, 5.781, 6.423], [1.964, 9.177, 6.66], [7.233, 6.909, 10.797], [5.253, 8.552, 12.611], [1.657, 3.068, 8.426], [7.347, 8.009, 8.349], [0.356, 3.979, 10.874], [9.495, 6.825, 9.361], [6.373, 9.893, 6.63], [3.125, 7.014, 12.27], [2.982, 4.369, 12.355], [9.287, 8.78, 11.927], [0.985, 2.749, 5.412], [1.237, 5.369, 5.538], [7.875, 1.969, 10.54], [6.233, 7.219, 6.157], [6.572, 4.59, 6.097], [0.334, 4.105, 6.109], [8.064, 8.742, 13.017], [6.635, 4.005, 15.054], [2.29, 8.156, 22.768], [0.527, 3.223, 24.583], [4.039, 7.043, 23.055], [5.785, 5.636, 22.569], [6.082, 6.834, 18.65], [7.178, 4.352, 20.467], [7.543, 0.416, 24.52], [5.0, 5.202, 17.526], [4.035, 3.227, 24.581], [0.534, 0.414, 24.526], [4.033, 1.792, 23.056], [0.096, 9.512, 20.598], [0.539, 7.04, 23.061], [9.271, 0.604, 20.082], [7.531, 3.226, 24.579], [10.113, 0.17, 18.208], [9.004, 2.656, 18.902], [2.223, 7.722, 19.12], [9.616, 5.58, 19.524], [9.282, 4.375, 24.156], [9.673, 7.943, 18.4], [5.864, 5.996, 20.474], [2.278, 0.379, 22.571], [3.737, 0.112, 17.903], [2.557, 1.854, 18.095], [7.992, 10.44, 15.443], [2.281, 4.375, 24.156], [1.963, 8.874, 20.702], [5.783, 2.907, 22.761], [9.017, 3.775, 20.5], [4.032, 5.666, 24.522], [0.529, 1.789, 23.054], [4.045, 8.475, 24.583], [2.931, 7.497, 17.176], [0.694, 7.1, 21.009], [5.784, 4.376, 24.15], [7.539, 8.475, 24.581], [5.79, 8.159, 22.76], [2.208, 1.959, 20.132], [4.626, 4.668, 19.55], [9.282, 5.635, 22.576], [9.326, 7.788, 20.38], [7.794, 1.833, 20.912], [9.292, 9.628, 24.152], [9.293, 8.157, 22.768], [1.67, 3.761, 19.435], [2.101, 9.495, 16.92], [0.849, 7.165, 16.711], [0.544, 8.472, 24.588], [3.984, 3.697, 16.426], [6.41, 9.004, 18.575], [2.05, 3.607, 17.249], [7.534, 1.791, 23.05], [5.792, 9.625, 24.151], [7.562, 7.061, 20.966], [4.082, 6.996, 20.965], [5.786, 0.383, 22.569], [7.53, 5.668, 24.528], [7.539, 7.042, 23.055], [4.036, 0.416, 24.524], [2.28, 2.903, 22.771], [9.288, 0.382, 22.565], [2.275, 5.631, 22.573], [0.299, 1.853, 20.903], [4.578, 0.965, 16.366], [2.815, 5.488, 17.852], [9.78, 9.306, 15.698], [0.533, 5.664, 24.533], [2.29, 9.625, 24.157], [8.034, 9.466, 19.897], [9.281, 2.91, 22.763], [9.104, 3.628, 14.564], [5.53, 0.362, 18.931], [9.577, 1.057, 14.523], [2.456, 5.663, 20.152], [1.309, 2.846, 15.406], [5.306, 2.484, 15.573], [0.923, 5.477, 10.667], [7.25, 2.487, 12.982], [3.379, 2.382, 12.087], [0.173, 2.416, 14.013], [5.906, 2.529, 19.79], [0.134, 4.348, 17.188], [4.44, 8.747, 17.878], [4.522, 2.274, 14.003], [3.995, 2.167, 20.89], [7.4, 9.391, 17.033], [6.279, 3.585, 17.719], [4.434, 6.626, 16.275], [8.297, 3.434, 16.789], [1.495, 1.28, 12.823], [8.397, 5.745, 16.853], [7.22, 1.651, 16.034], [9.96, 6.047, 17.629], [0.201, 9.202, 17.207]]}, "structure_after_r2SCAN": {"cell_angstrom": [10.5, 10.5, 30.0], "elements": "Si O Si O O O O O O Si O O Si O O O Si O O O Si O O O Si O O O O O Si O Si Si Si Si Si Si O O O O O Si Si O O O Si O O Si O Si Si O O Si O Si O O O O Si O O O O O Si O O O O Hf O O O O Hf O O Hf O Hf Hf O O O O O Hf O Hf O Hf O Hf Hf Hf O Hf O Hf O Hf O Hf O O Hf O O Hf O Hf O O O O O O Hf Hf Hf Hf O O O O Hf O O O O O O O O O Hf O O O O O Dy O Nb O O Dy Nb Dy O O O O O O O Dy O O O Nb Nb", "tags": "110101100111101110000000111110101111000111001001001010011001101110010001122221121222121211112112111212122211222112112211121112211222222211112212111111111111111111111111", "positions_angstrom": [[7.647, 3.825, 13.749], [2.618, 10.371, 19.649], [9.562, 9.841, 6.699], [10.141, 7.405, 11.828], [8.583, 8.67, 6.091], [9.441, 4.035, 10.151], [0.229, 3.513, 12.392], [3.155, 3.699, 8.254], [9.185, 4.072, 5.994], [3.745, 5.616, 11.707], [1.888, 10.456, 10.425], [10.448, 9.896, 12.257], [8.162, 7.699, 9.668], [2.905, 9.26, 7.987], [3.836, 8.768, 10.401], [6.864, 4.383, 10.454], [2.493, 9.136, 9.563], [1.441, 1.63, 7.69], [7.373, 2.01, 6.174], [2.531, 6.176, 7.704], [7.741, 3.559, 6.625], [5.068, 5.57, 7.984], [2.299, 7.861, 5.763], [6.284, 1.317, 8.445], [1.47, 10.35, 12.024], [1.4, 2.994, 10.064], [8.665, 9.048, 10.447], [5.318, 5.676, 12.088], [6.672, 0.13, 11.804], [8.574, 0.166, 7.716], [6.561, 9.468, 12.873], [7.752, 3.458, 8.281], [3.781, 8.461, 11.996], [7.99, 3.421, 9.815], [6.806, 5.561, 11.522], [6.701, 1.72, 11.549], [7.122, 0.737, 7.189], [2.515, 6.272, 6.086], [0.587, 4.054, 7.709], [2.709, 9.505, 12.681], [5.244, 2.207, 11.174], [3.603, 5.589, 10.096], [2.121, 0.061, 5.786], [1.067, 1.28, 6.121], [0.28, 6.933, 10.386], [4.037, 5.784, 5.609], [10.129, 0.573, 5.786], [1.382, 7.983, 9.853], [3.575, 5.255, 8.538], [0.416, 9.106, 7.211], [7.732, 5.137, 12.811], [7.108, 8.424, 6.79], [6.373, 10.054, 14.356], [5.492, 5.781, 6.423], [1.964, 9.177, 6.66], [7.285, 6.928, 10.809], [5.286, 8.537, 12.574], [1.657, 3.068, 8.426], [7.347, 8.009, 8.349], [0.353, 4.009, 10.863], [9.53, 6.862, 9.345], [6.373, 9.893, 6.63], [3.147, 7.014, 12.278], [3.031, 4.372, 12.376], [9.316, 8.8, 11.908], [0.985, 2.749, 5.412], [1.237, 5.369, 5.538], [7.944, 2.003, 10.565], [6.233, 7.219, 6.157], [6.572, 4.59, 6.097], [0.334, 4.105, 6.109], [8.099, 8.824, 13.014], [6.612, 3.97, 15.024], [2.268, 8.028, 22.684], [0.505, 3.094, 24.499], [4.017, 6.914, 22.971], [5.763, 5.508, 22.485], [6.055, 6.755, 18.58], [7.166, 4.244, 20.399], [7.521, 0.287, 24.436], [5.014, 5.117, 17.421], [4.013, 3.098, 24.498], [0.511, 0.285, 24.442], [4.011, 1.663, 22.973], [0.069, 9.412, 20.523], [0.517, 6.911, 22.978], [9.25, 0.496, 19.972], [7.509, 3.097, 24.495], [10.09, 0.062, 18.114], [8.98, 2.547, 18.816], [2.225, 7.663, 19.027], [9.57, 5.492, 19.45], [9.259, 4.247, 24.072], [9.676, 7.866, 18.332], [5.852, 5.881, 20.377], [2.255, 0.251, 22.488], [3.7, 0.036, 17.792], [2.577, 1.812, 18.027], [7.99, 10.385, 15.356], [2.259, 4.246, 24.073], [1.94, 8.798, 20.61], [5.761, 2.779, 22.678], [9.011, 3.678, 20.394], [4.01, 5.538, 24.439], [0.507, 1.661, 22.97], [4.023, 8.346, 24.499], [2.923, 7.427, 17.054], [0.686, 7.0, 20.926], [5.762, 4.248, 24.067], [7.517, 8.347, 24.497], [5.768, 8.031, 22.676], [2.194, 1.89, 20.048], [4.614, 4.564, 19.455], [9.26, 5.507, 22.492], [9.303, 7.678, 20.288], [7.77, 1.714, 20.824], [9.27, 9.499, 24.068], [9.27, 8.029, 22.684], [1.652, 3.694, 19.386], [2.097, 9.437, 16.815], [0.852, 7.102, 16.625], [0.522, 8.344, 24.505], [3.982, 3.624, 16.343], [6.378, 8.949, 18.485], [2.049, 3.566, 17.185], [7.512, 1.663, 22.966], [5.77, 9.496, 24.068], [7.539, 6.955, 20.898], [4.074, 6.892, 20.892], [5.764, 0.254, 22.485], [7.508, 5.539, 24.445], [7.517, 6.914, 22.972], [4.014, 0.287, 24.441], [2.258, 2.775, 22.687], [9.266, 0.254, 22.481], [2.253, 5.503, 22.489], [0.278, 1.747, 20.817], [4.557, 0.916, 16.289], [2.829, 5.432, 17.779], [9.766, 9.225, 15.583], [0.511, 5.536, 24.45], [2.268, 9.496, 24.073], [8.009, 9.354, 19.813], [9.259, 2.781, 22.679], [9.09, 3.59, 14.529], [5.495, 0.283, 18.849], [9.594, 1.037, 14.491], [2.434, 5.612, 20.049], [1.306, 2.814, 15.37], [5.29, 2.408, 15.446], [0.945, 5.5, 10.675], [7.217, 2.475, 12.964], [3.354, 2.4, 11.923], [0.182, 2.398, 13.969], [5.89, 2.44, 19.696], [0.126, 4.286, 17.147], [4.429, 8.677, 17.77], [4.481, 2.21, 13.896], [3.98, 2.064, 20.817], [7.39, 9.355, 16.964], [6.279, 3.493, 17.666], [4.429, 6.539, 16.177], [8.296, 3.348, 16.73], [1.524, 1.282, 12.812], [8.338, 5.652, 16.774], [7.22, 1.594, 15.948], [9.906, 5.995, 17.517], [0.191, 9.097, 17.087]]}, "notes_on_the_results": {"known_limit": "Where our DFT code holds a lanthanide's 4f shell in the core, it uses pslibrary's PAW files with an added f projector. That projector was set by agreement with VASP, so a repeat in VASP isn't wholly independent. "}, "run_times": ["melt and quench of 2 cells with the learned potential PET-MAD, 64 runs (168 atoms): 1,987 to 5,715 s each on 4 vCPUs (AMD EPYC, Intel Xeon).", "r²SCAN relaxation in our DFT code, 127 runs (168 atoms): 121 to 622 s each on 16 vCPUs (AMD EPYC, Intel Xeon).", "HSE06 single point in our DFT code, 4 runs (168 atoms): 424 to 1,151 s each on 16 vCPUs (AMD EPYC, Intel Xeon)."]}